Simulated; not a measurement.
{"formula": "KBi2CuS4", "space_group": "Cmc2_1", "property": "dielectric response", "method": {"name": "r²SCAN perturbation theory, at 0 K", "program": "dft", "known_error": "In our tests of r²SCAN on salts of Pb or Bi, without spin–orbit coupling, the static permittivity was typically 17% from the measured one and up to 68% (12 crystals), and no electronic permittivity under 10 was compared with a measurement."}, "notes": ["r²SCAN can greatly overstate the polar distortion of a salt of Pb or Bi, and the frequencies and the static permittivity may then be well off.", "Our six compounds of Cu had electronic permittivities 15 to 38% too high.", "The indices and the reflectance, at normal incidence, hold well below the gap and above the vibrations, and the polarisability is by Clausius and Mossotti's relation. A single permittivity is a mean over directions, and the single index and the reflectance follow from the mean electronic permittivity. The principal indices are listed lowest first, and the birefringence is their spread.", "Tensors have x along a and y in the plane of a and b, and a Born tensor is that of the atom at its site's listed position, with a row for each direction of the field. An element's sites are numbered in the structure's order.", "The listed frequencies are harmonic, at Γ and transverse, with each degenerate set given once. Stability away from Γ wasn't calculated.", "The static permittivity is for a cell that keeps its shape, so it leaves out any part from a piezoelectric strain.", "The remaining notes are on the crystal's structure and ground state.", "The ground state's two gaps alone don't show whether spin–orbit coupling has inverted the bands.", "r²SCAN puts Cu's and Ag's filled d levels too high, so such a compound's gap is typically 0.6 to 1.1 eV too narrow, and can close.", "With spin–orbit coupling a gap in r²SCAN is usually too narrow, unless the bands are inverted, so it needn't be nearer the real one than the gap without."], "caution": "Some of these results are doubtful; see the notes after them.", "values": {"static_permittivity": 94.2, "electronic_permittivity": 9.91, "ionic_permittivity": 84.3, "refractive_index": 3.15, "principal_refractive_indices": [2.947, 3.159, 3.325], "birefringence": 0.378, "reflectance_below_the_gap": 0.268, "electronic_polarisability_Å3_per_formula_unit": 35.6, "static_permittivity_tensor": [[219, 0, 0], [0, 29.6, 0], [0, 0, 33.9]], "electronic_permittivity_tensor": [[11.1, 0, 0], [0, 8.68, 0], [0, 0, 9.98]], "born_charges_e": [{"site": "K", "mean": 1.36, "tensor": [[1.11, 0, 0], [0, 1.68, 0.11], [0, 0.1, 1.29]]}, {"site": "Bi1", "mean": 5.37, "tensor": [[6.85, 0, 0], [0, 4.51, -0.25], [0, -0.31, 4.75]]}, {"site": "Bi2", "mean": 5.3, "tensor": [[6.61, 0, 0], [0, 4.81, -0.18], [0, 1.02, 4.47]]}, {"site": "Cu", "mean": 0.7, "tensor": [[0.83, 0, 0], [0, 0.42, 0.23], [0, 0.28, 0.87]]}, {"site": "S1", "mean": -3.83, "tensor": [[-5.74, 0, 0], [0, -4.38, 1.44], [0, 1.06, -1.38]]}, {"site": "S2", "mean": -3.12, "tensor": [[-3.73, 0, 0], [0, -3.12, 0.39], [0, 0.82, -2.51]]}, {"site": "S3", "mean": -3.16, "tensor": [[-4.24, 0, 0], [0, -2.49, -0.06], [0, -0.51, -2.75]]}, {"site": "S4", "mean": -2.63, "tensor": [[-1.7, 0, 0], [0, -1.43, 0.16], [0, -0.26, -4.75]]}], "infrared_active_frequencies_cm-1": [27, 44, 48, 52, 52, 62, 65, 67, 71, 72, 78, 80, 88, 94, 94, 108, 109, 113, 121, 127, 146, 163, 170, 177, 199, 207, 219, 223, 234, 235, 239, 253, 260, 266, 268, 270, 275], "permittivity_that_each_adds": [0.66, 46.6, 0.46, 8.26, 1.41, 0.12, 0.06, 10.3, 0.04, 1.05, 0.11, 0.5, 1.77, 0.02, 0.13, 4.08, 0.0, 0.54, 0.48, 0.11, 1.98, 3.4, 1.48, 0.08, 0.43, 0.0, 0.02, 0.0, 0.06, 0.05, 0.02, 0.0, 0.03, 0.0, 0.06, 0.0, 0.02], "other_optical_frequencies_cm-1": [23, 46, 59, 65, 99, 181, 220, 270], "highest_polar_longitudinal_frequency_cm-1": 279}, "structure": {"cell": {"a": 4.022, "b": 13.821, "c": 14.33}, "sites": [["K", "4a", 0, 0.1112, 0], ["Bi", "4a", 0, 0.3493, 0.2098], ["Bi", "4a", 0, 0.3817, 0.827], ["Cu", "4a", 0, 0.1486, 0.5262], ["S", "4a", 0, 0.0158, 0.78], ["S", "4a", 0, 0.2546, 0.373], ["S", "4a", 0, 0.2671, 0.6431], ["S", "4a", 0, 0.4289, 0.0065]], "relaxed_in": "r²SCAN", "starting_structure": "a measured one from the Crystallography Open Database"}, "ground_state": {"method": "r²SCAN", "program": "dft", "energy_above_hull_meV_per_atom": 1, "magnetic_order": "none"}, "notes_on_the_results": {"notes": ["The least direct gap is only 0.88 eV in r²SCAN, whose gaps are usually too narrow, and spin–orbit coupling is left out, so the electronic permittivity and the figures that follow from it may be far off.", "Of the 84.3 that the ions add to the mean permittivity, 46.6 comes from the vibration at 44 cm⁻¹ (kinetic energy 42% Bi, 32% S, 14% Cu and 12% K), 10.3 from that at 67 cm⁻¹ (50% Cu and 45% S) and 8.26 from that at 52 cm⁻¹ (88% Bi). The lowest vibration that adds 0.1 or more is at 27 cm⁻¹ (80% Bi and 16% S), and adds 0.66. The polar vibrations' mean frequency, weighted by what each adds and taken over inverse squares, is 51 cm⁻¹.", "The lowest optical vibration's kinetic energy is 93% Bi, and the highest one's 95% S.", "Spin–orbit coupling more than halves the gap in r²SCAN, so these values, which leave it out, may be far off."]}, "run_times": {"this_property": ["r²SCAN DFPT Γ-point phonons, permittivity and Born charges with their ground state (16 atoms, 80 k-points, 363-point k-mesh for the density and further k-points of its own for the field's response): 12 s on one H100 GPU.", "r²SCAN DFPT Γ-point phonons with their ground state (16 atoms, 240 k-points): 2.5 min on 16 vCPUs (AMD EPYC).", "Together these used 40 vCPU-minutes and 12 s of an H100."]}}